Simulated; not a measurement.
{"series": "surface segregation, as the crystal changes (dopant: Cd; its sublattice: cation sites; face: (110); cover: none)", "what_changes": "the crystal", "about": "These values are gathered from the members' own records, and the series may have further members that aren't given here. A pair of members is compared in the methods that have both. The methods disagree on it if two put it in opposite orders, each by more than any stated margin, and it's otherwise too close to tell if one is within that margin. Signs are counted likewise. A percentage is null where the mean size is within the margin. Agreement between methods doesn't show that they're right.", "quantities": [{"quantity": "the segregation energy from a deep layer to the lowest site in the outermost layer of the atoms that it replaces, with any cover left in place, in eV", "methods_and_checks": ["Plane-wave PAW DFT on slabs in the DFT code, with no zero-point terms. The structures were relaxed with r²SCAN+rVV10, and any other method is a single point on those. This sort of step missed our check against measurements. Against 6 measured segregation enthalpies on Si(001) and Ge(001), r²SCAN+rVV10 was off by 0.29 eV on average (53% of their mean size), and too low in 4. On the same structures the error was 0.30 eV (53%) in HSE06-D3(BJ), 0.26 eV (47%) in rev-vdW-DF2, 0.28 eV (51%) in RPBE. Of 9 differences over 0.3 eV between those cases, r²SCAN+rVV10 had the right sign in 8, and was off by 0.39 eV (72%) on average. The references are all one laboratory's, from growth that may not have reached equilibrium, and no compound was checked. RPBE has no dispersion term, so can put a state that dispersion binds, as it does a large adsorbed molecule, far too high. The methods' agreement is therefore also counted without it. "], "members": [{"member": "AlAs", "note": "The program warned of one of its states in HSE06-D3(BJ).", "r²SCAN+rVV10": -0.76, "HSE06-D3(BJ)": -1.0, "rev-vdW-DF2": -0.63, "RPBE": -0.68}, {"member": "GaAs", "note": "The program warned of one of its states in HSE06-D3(BJ).", "r²SCAN+rVV10": -0.43, "HSE06-D3(BJ)": -0.59, "rev-vdW-DF2": -0.27, "RPBE": -0.32}, {"member": "GaP", "note": "The program warned of one of its states in HSE06-D3(BJ).", "r²SCAN+rVV10": -0.59, "HSE06-D3(BJ)": -0.79, "rev-vdW-DF2": -0.43, "RPBE": -0.47}, {"member": "GaSb", "note": "The program warned of one of its states in HSE06-D3(BJ).", "r²SCAN+rVV10": -0.27, "HSE06-D3(BJ)": -0.28, "rev-vdW-DF2": -0.23, "RPBE": -0.29}, {"member": "InAs", "note": "The program warned of one of its states in HSE06-D3(BJ).", "r²SCAN+rVV10": -0.2, "HSE06-D3(BJ)": -0.39, "rev-vdW-DF2": 0.0, "RPBE": -0.03}, {"member": "InP", "note": "The program warned of one of its states in HSE06-D3(BJ).", "r²SCAN+rVV10": -0.34, "HSE06-D3(BJ)": -0.57, "rev-vdW-DF2": -0.14, "RPBE": -0.18}], "agreement": {"margin": 0.03, "all methods but RPBE": {"on_each_member's_sign": {"agree": 5, "disagree": 0, "too_close_to_tell": 1}, "on_each_pair's_order": {"agree": 12, "disagree": 2, "too_close_to_tell": 1}}, "all methods": {"on_each_member's_sign": {"agree": 5, "disagree": 0, "too_close_to_tell": 1}, "on_each_pair's_order": {"agree": 11, "disagree": 2, "too_close_to_tell": 2}}, "HSE06-D3(BJ) against r²SCAN+rVV10": {"on_each_member's_sign": {"agree": 6, "disagree": 0}, "on_each_pair's_order": {"agree": 13, "disagree": 1, "too_close_to_tell": 1}, "mean_difference": -0.172, "mean_absolute_difference_as_percent_of_the_mean_size": 39.8, "mean_absolute_difference_in_changes_between_members_as_percent_of_their_mean_size": 35.6}, "rev-vdW-DF2 against r²SCAN+rVV10": {"on_each_member's_sign": {"agree": 5, "disagree": 0, "too_close_to_tell": 1}, "on_each_pair's_order": {"agree": 14, "disagree": 1}, "mean_difference": 0.148, "mean_absolute_difference_as_percent_of_the_mean_size": 34.4, "mean_absolute_difference_in_changes_between_members_as_percent_of_their_mean_size": 26.2}, "RPBE against r²SCAN+rVV10": {"on_each_member's_sign": {"agree": 5, "disagree": 0, "too_close_to_tell": 1}, "on_each_pair's_order": {"agree": 13, "disagree": 1, "too_close_to_tell": 1}, "mean_difference": 0.103, "mean_absolute_difference_as_percent_of_the_mean_size": 25.5, "mean_absolute_difference_in_changes_between_members_as_percent_of_their_mean_size": 31.2}}}, {"quantity": "the segregation energy from a deep layer to the lowest site in the second outermost layer of the atoms that it replaces, with any cover left in place, in eV", "methods_and_checks": ["Plane-wave PAW DFT on slabs in the DFT code, with no zero-point terms. The structures were relaxed with r²SCAN+rVV10, and any other method is a single point on those. This sort of step missed our check against measurements. Against 6 measured segregation enthalpies on Si(001) and Ge(001), r²SCAN+rVV10 was off by 0.29 eV on average (53% of their mean size), and too low in 4. On the same structures the error was 0.30 eV (53%) in HSE06-D3(BJ), 0.26 eV (47%) in rev-vdW-DF2, 0.28 eV (51%) in RPBE. Of 9 differences over 0.3 eV between those cases, r²SCAN+rVV10 had the right sign in 8, and was off by 0.39 eV (72%) on average. The references are all one laboratory's, from growth that may not have reached equilibrium, and no compound was checked. RPBE has no dispersion term, so can put a state that dispersion binds, as it does a large adsorbed molecule, far too high. The methods' agreement is therefore also counted without it. "], "members": [{"member": "AlAs", "note": "The program warned of one of its states in HSE06-D3(BJ).", "r²SCAN+rVV10": -0.19, "HSE06-D3(BJ)": -0.25, "rev-vdW-DF2": -0.17, "RPBE": -0.16}, {"member": "GaAs", "note": "The program warned of one of its states in HSE06-D3(BJ).", "r²SCAN+rVV10": -0.23, "HSE06-D3(BJ)": -0.2, "rev-vdW-DF2": -0.24, "RPBE": -0.28}, {"member": "GaP", "note": "The program warned of one of its states in HSE06-D3(BJ).", "r²SCAN+rVV10": -0.26, "HSE06-D3(BJ)": -0.24, "rev-vdW-DF2": -0.25, "RPBE": -0.27}, {"member": "GaSb", "note": "The program warned of one of its states in HSE06-D3(BJ).", "r²SCAN+rVV10": -0.19, "HSE06-D3(BJ)": -0.17, "rev-vdW-DF2": -0.2, "RPBE": -0.25}, {"member": "InAs", "note": "The program warned of one of its states in HSE06-D3(BJ).", "r²SCAN+rVV10": 0.01, "HSE06-D3(BJ)": 0.01, "rev-vdW-DF2": 0.01, "RPBE": 0.0}, {"member": "InP", "note": "The program warned of one of its states in HSE06-D3(BJ).", "r²SCAN+rVV10": -0.01, "HSE06-D3(BJ)": -0.04, "rev-vdW-DF2": 0.01, "RPBE": 0.01}], "agreement": {"margin": 0.03, "all methods but RPBE": {"on_each_member's_sign": {"agree": 4, "disagree": 0, "too_close_to_tell": 2}, "on_each_pair's_order": {"agree": 9, "disagree": 1, "too_close_to_tell": 5}}, "all methods": {"on_each_member's_sign": {"agree": 4, "disagree": 0, "too_close_to_tell": 2}, "on_each_pair's_order": {"agree": 8, "disagree": 2, "too_close_to_tell": 5}}, "HSE06-D3(BJ) against r²SCAN+rVV10": {"on_each_member's_sign": {"agree": 4, "disagree": 0, "too_close_to_tell": 2}, "on_each_pair's_order": {"agree": 9, "disagree": 1, "too_close_to_tell": 5}, "mean_difference": -0.00333, "mean_absolute_difference_as_percent_of_the_mean_size": 18.0, "mean_absolute_difference_in_changes_between_members_as_percent_of_their_mean_size": 30.8}, "rev-vdW-DF2 against r²SCAN+rVV10": {"on_each_member's_sign": {"agree": 4, "disagree": 0, "too_close_to_tell": 2}, "on_each_pair's_order": {"agree": 12, "disagree": 0, "too_close_to_tell": 3}, "mean_difference": 0.005, "mean_absolute_difference_as_percent_of_the_mean_size": 7.9, "mean_absolute_difference_in_changes_between_members_as_percent_of_their_mean_size": 12.4}, "RPBE against r²SCAN+rVV10": {"on_each_member's_sign": {"agree": 4, "disagree": 0, "too_close_to_tell": 2}, "on_each_pair's_order": {"agree": 10, "disagree": 0, "too_close_to_tell": 5}, "mean_difference": -0.0133, "mean_absolute_difference_as_percent_of_the_mean_size": 20.2, "mean_absolute_difference_in_changes_between_members_as_percent_of_their_mean_size": 32.8}}}]}